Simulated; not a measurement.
{"formula": "Cs2NiPd3F12", "space_group": "C2/m", "property": "refractive index and optical absorption", "method": {"name": "r²SCAN+U by independent particles, moved to HSE06's gap, without excitons, local fields, phonons or spin–orbit coupling", "program": "dft", "known_error": "We have no test on magnets, and in our tests on 54 other crystals with direct gaps over 1.2 eV, it missed the refractive index measured below the gap by 3% on average."}, "notes": ["The onsets share the error of HSE06's gap. In our tests on 44 magnetic insulators of 3d metals, HSE06 missed the measured gap, mostly an edge of absorption, by 0.7 eV on average, and was usually too wide.", "The remaining notes are on the crystal's structure and ground state.", "r²SCAN+U can choose the wrong magnetic order, or give one to a crystal that really has none."], "caution": "Some of these results are doubtful; see the notes after them.", "structure": {"cell": {"a": 12.679, "b": 7.924, "c": 7.316, "beta": 124.9}, "sites": [["Cs", "4i", 0.3727, 0, 0.6403], ["Ni", "2a", 0, 0, 0], ["Pd", "2c", 0, 0, 0.5], ["Pd", "4e", 0.25, 0.25, 0], ["F", "4i", 0.0841, 0, 0.3212], ["F", "4i", 0.3251, 0, 0.055], ["F", "8j", 0.1188, 0.1909, 0.0526], ["F", "8j", 0.1316, 0.2081, 0.6769]], "relaxed_in": "r²SCAN+U (U = 2.4 eV on Ni)", "starting_structure": "a calculated one from the Alexandria database"}, "values": {"refractive_index_at_long_wavelengths": 1.82, "electronic_permittivity": 3.32, "refractive_index_at_589_nm": 1.99, "refractive_index_at_589_nm_by_polarisation": {"at 16° from a": 1.83, "at 51° from c": 1.94, "along b": 2.18}, "birefringence_at_long_wavelengths": 0.193, "birefringence_at_589_nm": 0.35, "abbe_number": null, "onset_of_direct_absorption_at_1_per_μm_eV": 2.49, "onset_above_band_gap_eV": 0.1, "onset_of_direct_absorption_at_10_per_μm_eV": 2.83, "direct_absorption_at_589_nm_per_μm": 0, "efficiency_of_an_ideal_solar_cell_0.5_μm_thick_by_direct_absorption_percent": 12.6}, "ground_state": {"method": "r²SCAN+U", "program": "dft", "energy_above_hull_meV_per_atom": 22, "magnetic_order": "antiferromagnetic", "kind_of_order_is_decided_in_this_method": false}, "notes_on_the_results": {"notes": ["Every transition is moved up by 1.63 eV, which makes the least direct gap 2.41 eV, as in HSE06. The band gap in HSE06 is 2.38 eV, and without phonons nothing is absorbed between the two.", "The transition across r²SCAN+U's least direct gap is forbidden or nearly so: its Kane energy 2|p|²/m is under 0.01 eV. No transition at that point up to 3.0 eV higher has a mean Kane energy of 1 eV.", "Some polarisation reaches 1 per μm at 2.42 eV, and at 2.55 eV all of them do, a spread of 0.13 eV. The first polarisation lies at 6° from c and the last along b, 90° apart.", "Up to 9 eV, the mean ε₂, smoothed by 0.1 eV, has 6 peaks, of which the lowest in energy and the most prominent are 5.1 at 3.2 eV, 1.3 at 4.5 eV, 1.8 at 6.9 eV and 2.0 at 8.1 eV.", "The mean index rises by 0.3283 from 656 to 486 nm, for an Abbe number of 3.0, which doesn't count, since the crystal absorbs at or near those wavelengths.", "Sunlight (AM1.5G) offers 7.7 mA/cm² above the band gap of 2.38 eV, of which a film 500 nm thick on a mirror, with no reflection at its front, absorbs 6.6. With only the radiative loss of a perfect absorber with that gap, a film's efficiency would be 12.6%. That is as uncertain as the absorption near the edge.", "The shift exceeds the gap that it corrects, so the strength of the absorption near the edge is uncertain. Where that absorption is strong, the index is uncertain too, even at long wavelengths. In a magnet one shift for all transitions is crude, and those within an ion's own shell, which colour many such crystals, are missing.", "The remaining notes are on the crystal's structure and ground state.", "The crystal's relaxation began in space group R-3m with 18 atoms in the primitive cell, and didn't keep that symmetry.", "The magnetic order is undecided, since the lowest states are too close to rank with confidence.", "Against the structure on which the magnetic orders were first compared, the lowest one's relaxation strains the crystal by up to 4.4% and shifts atoms by up to 0.16 Å.", "The crystal has moments on Pd, which has no U, and in our tests on such compounds the gap in r²SCAN+U was typically a third of HSE06's."]}, "run_times": {"this_property": ["HSE06 single point with band energies (36 atoms, 12 k-points, bands at 10 k-points, spin-polarised): 2.3 min on 32 vCPUs (Intel Xeon).", "r²SCAN+U single point with independent-particle optics (36 atoms, 72 k-points, 36-point k-mesh for the optics, 336 bands, k·p interpolation between the k-points, spin-polarised): 5.6 min on 16 vCPUs (Intel Xeon).", "r²SCAN+U single point with independent-particle optics (36 atoms, 72 k-points, 1 k-point for the optics, 88 empty bands, spin-polarised): 3.7 min on 16 vCPUs (Intel Xeon).", "Together these used 3.7 vCPU-hours."]}}